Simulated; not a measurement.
{"formula": "V4Rh5Pt4", "space_group": "I4/m", "property": "Bader charges", "method": {"name": "r²SCAN, with Bader's analysis of the density", "program": "our DFT code", "known_error": "In our tests on over 100 crystals, our DFT code's and VASP's mean charges of an element differed by 0.01 e in the median, and by about 0.3 e at most, in perchlorates, where our DFT code's match a calculation with all the electrons."}, "notes": ["Sites are numbered by element in the order of the structure's list, and are given only where an element's atoms differ by 0.05 e or more.", "A Bader charge is not an oxidation state: in a salt it's usually smaller, and in an alloy it also counts how the atoms share the space.", "Our own script averages the atoms' charges, and gives any maximum of the density on a bond between two like atoms of a non-metal or metalloid to those atoms.", "Electrons between the atoms, as in an electride, count as an atom's unless the density has a maximum there.", "The values leave out spin–orbit coupling.", "The remaining notes are on the crystal's structure and ground state.", "r²SCAN can give a metal moments that are too large, or that the real one lacks, and can choose the wrong order."], "values": {"mean_charges_e": {"V": 1.3, "Rh": -0.45, "Pt": -0.74}, "charges_of_unlike_sites_e": {"Rh1": -0.5, "Rh2": -0.44}, "mean_basin_volumes_Å3": {"V": 9.1, "Rh": 15.2, "Pt": 17.4}}, "structure": {"cell": {"a": 9.737, "c": 3.838}, "sites": [["V", "8h", 0.1419, 0.2283, 0], ["Rh", "2a", 0, 0, 0], ["Rh", "8h", 0.3107, 0.4496, 0], ["Pt", "8h", 0.0889, 0.6228, 0]], "relaxed_in": "r²SCAN", "starting_structure": "a calculated one from the Alexandria database"}, "ground_state": {"method": "r²SCAN", "program": "our DFT code", "energy_above_hull_meV_per_atom": 41, "magnetic_order": "ferromagnetic"}, "run_times": {"this_property": ["Our DFT code, r²SCAN single point with Bader charges (13 atoms, 768 k-points, spin-polarised): 56 s on 16 vCPUs (AMD EPYC)."]}}